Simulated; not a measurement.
{"step": "Ni(CH2CHCH)* → Ni* + CH2CHCH*", "face": "NiAl(110)", "about": "Part of a network of reactions for the thermal atomic layer deposition of NiAl on itself. The slab was cut from the crystal at rev-vdW-DF2's lattice (a = 2.881 Å), and is 6.2 Å thick, with its lowest 50% of atoms held and Al and Ni outermost. In rev-vdW-DF2 it had the lowest surface energy of 8 endings of 5 low-index faces that aren't polar, each in its smallest cell, at chemical potentials midway between those of the film's equilibria with its two neighbouring solids. In rev-vdW-DF2's tests of this slab with Cl, CO and an adatom, a finer k-mesh than the energies' moved an energy of adsorption by up to 0.02 eV (1.2%), a wider cell (where the site was the same) by 0.01 eV (1.1%), and more held layers by 0.04 eV (2.9%), where the percentages are of those energies' mean size.", "method": "Plane-wave PAW DFT in our DFT code. rev-vdW-DF2 made the structures and vibrations, from starts that learned potentials proposed, and r²SCAN+rVV10, optB88-vdW and RPBE are single points on those structures. optB88-vdW is close kin to rev-vdW-DF2, so their agreement shows little, and RPBE has no dispersion, so it binds large fragments too weakly. A star marks what is adsorbed. Each fragment is alone in its cell on a clean face, where a film that grows is crowded and rough. Energies are electronic, with no zero-point energy unless they say so. The slab is Al32Ni32, with its lowest 32 atoms held, in a cell of 0.94 nm² by 22.5 Å, with a dipole correction. Its k-mesh is 2×2 shifted for structures and 3×3 for energies, which are extrapolated from a Gaussian smearing of 0.2 eV. Each energy had a search for lower electronic states. rev-vdW-DF2's also tested for a magnet, and the other methods have spin only where it found one. Wavenumbers are with the slab held still, so by the reduced mass the stretch of a bond to one of its atoms is too low, by up to about half where that atom is much the lighter. Reactants and products are each at their lowest found, and apart, from runs that aren't among those timed here. Atoms count as bonded within 1.22 times the sum of their covalent radii plus 0.1 Å, and hollows of different stacking aren't told apart.", "search": "The learned potential PET-MAD began 32 scans, and refined the lowest, which it also tried at 24 other places. Another learned potential climbed from 32 copies of the lowest tops. DFT tried 3 of the lowest paths, and a lower one may exist. Moves between sites and conformers are taken to be faster than the step. One calculator jumped between all these structures, which is the likely cause of any warning on its trajectory's energy.", "known_errors": ["Against 15 barriers of small molecules on Ru, Rh, Ir and NiAl, derived from measurements (three are those of functionals that match molecular beams, one of them RPBE), the mean absolute error was 0.41 eV (46% of the mean size) in rev-vdW-DF2, 0.50 (55%) in r²SCAN+rVV10, 0.35 (39%) in optB88-vdW and 0.16 (18%) in RPBE. On average rev-vdW-DF2 put the 7 from the gas 0.56 eV (77%) too low, the 5 splittings on the surface 0.29 eV (31%) too low and the 3 recombinations 0.28 eV (22%) too high. In rev-vdW-DF2, 29 differences between them of over 0.2 eV (0.87 on average) were 58% off, and 86% had the right sign. So rev-vdW-DF2 missed our pass mark (0.2 eV and 25%, with differences under 50% off and 85% right in sign). RPBE met it. Trends between faces are barely tested. No measured case had a halogen, a precursor or a large ligand, or was on Mo or a silicide.", "In all 26 whole reactions that were checked against tabulated enthalpies (of metal halides, carbonyls and RuO₄), all four methods put the way from the gaseous precursor to the film too far uphill, by a mean 1.6 to 1.9 eV a molecule (47% to 57% of the mean size). Their spread doesn't show this error, and how it's shared among the steps is unknown.", "A random 162 steps were searched again on PET-MAD alone, about three times as hard and from another seed. In rev-vdW-DF2 its top was over 0.1 eV lower (about 14% of a typical barrier) in 24, and that much higher in 11. Only 10 of the lower ones were converged saddles that lead to the products, and those were at most 0.5 eV lower.", "As a test of the program alone, VASP made r²SCAN+rVV10 single points on the same structures for 1099 steps of smaller fragments without spin. Its barriers differed from our DFT code's by a mean 0.004 eV (0.6% of their mean size), and by at most 0.03."], "outcome": "The top is a saddle that was converged on DFT's forces, with a negative curvature along its mode. DFT relaxations from its two sides gave the structures before and after it. Those could stop at 0.05 eV/Å, so either may be a shelf and no true minimum.", "top_above_the_reactants_eV": {"rev-vdW-DF2": 0.89, "r²SCAN+rVV10": 1.04, "optB88-vdW": 0.83, "RPBE": 0.87, "range": "0.21 eV, 23% of their mean size (0.21 eV without RPBE)"}, "reaction_energy_eV": {"rev-vdW-DF2": 0.49, "r²SCAN+rVV10": 0.56, "optB88-vdW": 0.48, "RPBE": 0.56, "range": "0.08 eV, 15% of their mean size (0.08 eV without RPBE)", "signs": "agree"}, "rates": {"about": "By transition-state theory, at kT/h over the highest in free energy of the top and the two sides, with no tunnelling, diffusion or count of equivalent paths. Where two fragments meet, a constant is per site, and is to be multiplied by both coverages. The adsorbate's atoms vibrate harmonically on a rigid slab, with imaginary modes and those under 50 cm⁻¹ raised to that, which understates the entropy of what is loosely bound.", "°C": [200, 300, 400], "forward": {"rev-vdW-DF2_zero_point_change_to_the_top_eV": -0.03, "rev-vdW-DF2_prefactor_over_the_top_at_300_°C_per_s": "6.8e+12", "log10_rate_constant_per_s": {"rev-vdW-DF2": [3.6, 5.2, 6.4], "r²SCAN+rVV10": [2.0, 3.9, 5.3], "optB88-vdW": [4.2, 5.7, 6.8], "RPBE": [3.8, 5.4, 6.5], "range": [2.2, 1.8, 1.5], "range_without_RPBE": [2.2, 1.8, 1.5]}}, "backward": {"rev-vdW-DF2_zero_point_change_to_the_top_eV": -0.02, "rev-vdW-DF2_prefactor_over_the_top_at_300_°C_per_s": "1.1e+13", "log10_rate_constant_per_s": {"rev-vdW-DF2": [9.0, 9.7, 10.2], "r²SCAN+rVV10": [8.1, 9.0, 9.6], "optB88-vdW": [9.4, 10.1, 10.6], "RPBE": [10.0, 10.5, 10.9], "range": [1.9, 1.5, 1.3], "range_without_RPBE": [1.3, 1.1, 1.0]}}}, "in_rev-vdW-DF2": {"apart": {"Ni(CH2CHCH)*": "Ni to 2 Al and 2 Ni; C to 1 Al and 2 Ni", "Ni*": "Ni to 2 Al and 2 Ni", "CH2CHCH*": "C to 1 Al and 1 Ni (×2); C to 1 Ni"}, "along_the_path": {"before": {"eV_against_the_top_on_the_structures_mesh": -0.16, "parting_Ni1–C4_Å": 2.03, "bonded": "Ni to 1 Al and 2 Ni; C to 1 Al and 1 Ni; C to 1 Al"}, "top": {"eV_against_the_top_on_the_structures_mesh": 0.0, "parting_Ni1–C4_Å": 2.42, "bonded": "Ni to 2 Al and 2 Ni; C to 1 Al and 1 Ni; C to 1 Al"}, "after": {"eV_against_the_top_on_the_structures_mesh": -0.06, "parting_Ni1–C4_Å": 3.25, "bonded": "Ni to 2 Al and 2 Ni; C to 1 Al and 1 Ni; C to 1 Al"}}, "at_the_top": {"bonds_to_the_slab_Å": {"Ni1–Ni(s)": [2.34, 2.39], "Ni1–Al(s)": [2.34, 2.6], "C2–Ni(s)": [1.97], "C2–Al(s)": [2.18], "C6–Al(s)": [2.05]}, "own_bonds_Å": {"C2–H3": 1.1, "C2–C4": 1.4, "C4–H5": 1.11, "C4–C6": 1.48, "C6–H7": 1.1, "C6–H8": 1.11}, "bader_charge_e": -1.62, "bader_charges_e": {"Ni1": -0.45, "C2": -0.58, "H3": 0.01, "C4": -0.11, "H5": 0.02, "C6": -0.55, "H7": 0.0, "H8": 0.03}, "work_function_eV": {"clean": 4.89, "with_it": 4.35}, "d_band_centre_of_the_bonded_atoms_when_clean_eV": -1.53, "largest_move_of_a_slab_atom_Å": 0.24, "wavenumbers_cm-1": "39i 91 121 136 193 203 290 389 430 514 558 689 839 925 977 1049 1143 1224 1351 1383 2871 2882 2950 3006", "structure_Å": "Ni1 0.00 0.00 1.51; C2 2.18 -2.13 1.59; H3 3.02 -1.59 2.06; C4 0.99 -2.06 2.33; H5 0.99 -1.46 3.26; C6 -0.11 -3.02 2.11; H7 -1.06 -2.74 2.58; H8 0.20 -4.01 2.50; Al(s) -1.77 1.31 0.12; Al(s) 1.47 -0.91 -0.07; Ni(s) 0.74 1.54 -0.16; Ni(s) -1.11 -1.07 -0.25; Ni(s) 2.46 -3.22 -0.03; Al(s) -0.21 -3.41 0.10"}}, "run_times": ["a search for a fragment's poses with the learned potential PET-MAD (72 atoms): 443 s on 16 vCPUs (AMD EPYC).", "a search for a step's saddles with the learned potential PET-MAD (72 atoms): 1,957 s on 16 vCPUs (AMD EPYC).", "rev-vdW-DF2 search for a saddle and its ends in our DFT code, with the learned potential PET-MAD choosing the steps, 2 runs (72 atoms): 474 to 814 s each on 16 vCPUs (AMD EPYC).", "rev-vdW-DF2 relaxation of a slab in our DFT code (64 atoms): 23 s on 16 vCPUs (AMD EPYC).", "rev-vdW-DF2 single point on a slab in our DFT code, with a search for lower electronic states, 3 runs (64 to 72 atoms): 11 to 197 s each on 16 vCPUs (AMD EPYC).", "r²SCAN+rVV10 single point on a slab in our DFT code, with a search for lower electronic states, 2 runs (64 to 72 atoms): 71 to 104 s each on 16 vCPUs (AMD EPYC).", "optB88-vdW single point on a slab in our DFT code, with a search for lower electronic states, 2 runs (64 to 72 atoms): 18 to 30 s each on 16 vCPUs (AMD EPYC).", "RPBE single point on a slab in our DFT code, with a search for lower electronic states, 2 runs (64 to 72 atoms): 17 to 33 s each on 16 vCPUs (AMD EPYC).", "searches for saddles and their ends with a learned potential, and not DFT (72 atoms): 15 s on one shared H100.", "rev-vdW-DF2 force constants of an adsorbate by finite differences in our DFT code, 2 runs (72 atoms): 255 to 257 s each on 16 vCPUs (AMD EPYC)."]}